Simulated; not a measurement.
{"formula": "Sr2H2Po", "space_group": "I4/mmm", "property": "effective masses", "method": {"name": "r²SCAN without spin–orbit coupling or phonons, as the bare bands' conductivity masses, averaged over each edge's carriers at 300 K", "program": "The DFT code and BoltzTraP2 26.3.1", "known_error": "Without spin–orbit coupling, masses in compounds of Tl, Pb, Bi, Po or At can be far off, and in our tests on two lead chalcogenides were about four times the measured ones or more."}, "notes": ["A carrier's mass is the harmonic mean over directions.", "The distance to the next band is the least at one k-point, among the states within 0.1 eV of the edge.", "Spin–orbit coupling on its heavy atoms can change the masses markedly.", "Coordinates of k are in the reciprocal axes of the conventional cell.", "The remaining notes are on the crystal's structure and ground state.", "Nearly all the compounds of Po from which the hull is built are copies of like elements' compounds, so a missing competing phase is likelier than usual.", "Without spin–orbit coupling, the gap in r²SCAN of a compound of Pb, Bi or Po can be far wider than the real one, as it is in PbTe and Bi₂Te₃.", "With spin–orbit coupling a gap in r²SCAN is usually too narrow, so it needn't be nearer the real one than the gap without."], "caution": "Some of these results are doubtful; see the notes after them.", "structure": {"cell": {"a": 4.247, "c": 13.07}, "sites": [["Sr", "4e", 0, 0, 0.3508], ["H", "4d", 0, 0.5, 0.25], ["Po", "2a", 0, 0, 0]], "relaxed_in": "r²SCAN", "starting_structure": "a guess, made by putting other elements into another crystal's structure, with its cell estimated from like compounds, by learned potentials and a fit to DFT's volumes"}, "values": {"electron_mass_mₑ": 0.37, "electron_masses_by_direction_mₑ": {"in the ab plane": 0.45, "along c": 0.28}, "electron_density_of_states_mass_mₑ": 0.67, "effective_density_of_conduction_states_at_300_K_per_cm3": 1.4e+19, "conduction_bottom_at": "zone-boundary point k = (0.5, 0.5, 0)", "distance_to_the_next_conduction_band_eV": 1.31, "hole_mass_mₑ": 0.56, "hole_masses_by_direction_mₑ": {"in the ab plane": 0.38, "along c": 29}, "hole_density_of_states_mass_mₑ": 4.5, "effective_density_of_valence_states_at_300_K_per_cm3": 2.4e+20, "valence_top_at": "near k = (0.44, 0, 1)", "distance_to_the_next_valence_band_eV": 0.72}, "ground_state": {"method": "r²SCAN", "program": "dft", "energy_above_hull_meV_per_atom": 0, "magnetic_order": "none"}, "notes_on_the_results": {"notes": ["The valence band comes within 0.02 eV of its top at the zone-boundary point k = (0.5, 0, 0.5) too.", "A check of the slopes at some points suggests that the interpolation makes the electrons about 8% too light."]}, "run_times": {"this_property": ["r²SCAN single point with band energies, 7 runs (5 atoms, 72 k-points): from 4 s (bands at 1 k-point) to 24 s (bands at 320 k-points) on 4 vCPUs (Intel Xeon), summing to 1.9 min.", "BoltzTraP2, band interpolation and Boltzmann transport (5 atoms, 3 bands, 742 irreducible k-points): 27 s on 4 vCPUs (AMD EPYC).", "Together these used 9.6 vCPU-minutes."]}}